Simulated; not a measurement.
{"formula": "Zn(NH3)CO3", "space_group": "Pna2_1", "property": "dielectric response", "method": {"name": "r²SCAN perturbation theory for the field, and r²SCAN+rVV10 finite displacements for the vibrations, at 0 K", "program": "dft"}, "notes": ["Harmonic stretches of bonds to H lie several per cent above the real ones.", "Any group that turns in the real crystal, and would add to the static permittivity, is held here in one orientation.", "The indices and the reflectance, at normal incidence, hold well below the gap and above the vibrations, and the polarisability is by Clausius and Mossotti's relation. A single permittivity is a mean over directions, and the single index and the reflectance follow from the mean electronic permittivity. The principal indices are listed lowest first, and the birefringence is their spread.", "Tensors have x along a and y in the plane of a and b, and a Born tensor is that of the atom at its site's listed position, with a row for each direction of the field. An element's sites are numbered in the structure's order.", "The listed frequencies are harmonic, at Γ and transverse, with each degenerate set given once. Stability away from Γ wasn't calculated.", "The static permittivity is for a cell that keeps its shape, so it leaves out any part from a piezoelectric strain.", "The remaining notes are on the crystal's structure and ground state.", "The gap in r²SCAN+rVV10 is typically 20 to 30% too narrow, by our tests."], "caution": "The crystal's structure or ground state is in some doubt; see the notes after the results.", "values": {"static_permittivity": 4.77, "electronic_permittivity": 2.45, "ionic_permittivity": 2.32, "refractive_index": 1.57, "principal_refractive_indices": [1.513, 1.582, 1.601], "birefringence": 0.088, "reflectance_below_the_gap": 0.049, "electronic_polarisability_Å3_per_formula_unit": 7.09, "static_permittivity_tensor": [[4.49, 0, 0], [0, 5.24, 0], [0, 0, 4.58]], "electronic_permittivity_tensor": [[2.56, 0, 0], [0, 2.5, 0], [0, 0, 2.29]], "born_charges_e": [{"site": "Zn", "mean": 1.99, "tensor": [[2.16, 0.19, 0.05], [0.13, 1.93, -0.18], [-0.06, -0.17, 1.88]]}, {"site": "C", "mean": 2.11, "tensor": [[2.91, -0.47, 0.29], [0.32, 2.46, -1.24], [-0.29, -1.24, 0.97]]}, {"site": "O1", "mean": -1.46, "tensor": [[-2.35, 0.15, -0.01], [0.01, -0.97, 0.16], [0.13, 0.14, -1.07]]}, {"site": "O2", "mean": -1.51, "tensor": [[-1.44, 0.53, -0.39], [0.4, -2.01, 0.72], [-0.28, 0.7, -1.08]]}, {"site": "O3", "mean": -1.42, "tensor": [[-1.51, -0.33, 0.19], [-0.56, -1.8, 0.69], [0.4, 0.71, -0.95]]}, {"site": "N", "mean": -0.83, "tensor": [[-0.68, -0.04, 0.03], [-0.03, -0.94, -0.13], [0, -0.05, -0.87]]}, {"site": "H1", "mean": 0.35, "tensor": [[0.35, -0.01, -0.17], [-0.01, 0.29, -0.07], [-0.1, -0.06, 0.4]]}, {"site": "H2", "mean": 0.36, "tensor": [[0.24, 0.1, -0.11], [0, 0.38, -0.12], [-0.02, -0.25, 0.47]]}, {"site": "H3", "mean": 0.41, "tensor": [[0.33, 0.08, 0.02], [0.17, 0.65, 0.02], [0.04, 0.07, 0.25]]}], "infrared_active_frequencies_cm-1": [49, 70, 70, 77, 78, 102, 121, 122, 135, 136, 137, 151, 155, 164, 178, 184, 187, 197, 205, 206, 221, 273, 276, 277, 290, 291, 318, 321, 331, 335, 378, 381, 393, 452, 454, 457, 664, 673, 685, 717, 737, 742, 746, 746, 750, 754, 762, 763, 837, 839, 839, 1096, 1105, 1106, 1270, 1286, 1286, 1410, 1432, 1454, 1473, 1522, 1539, 1633, 1633, 1636, 1670, 1670, 1674, 3363, 3364, 3368, 3441, 3444, 3447, 3490, 3493, 3496], "permittivity_that_each_adds": [0.0, 0.0, 0.08, 0.11, 0.0, 0.02, 0.24, 0.18, 0.0, 0.02, 0.01, 0.02, 0.08, 0.01, 0.0, 0.0, 0.22, 0.04, 0.05, 0.09, 0.03, 0.01, 0.01, 0.0, 0.19, 0.18, 0.2, 0.04, 0.01, 0.03, 0.02, 0.0, 0.0, 0.0, 0.0, 0.0, 0.04, 0.01, 0.02, 0.02, 0.01, 0.01, 0.01, 0.0, 0.0, 0.01, 0.0, 0.0, 0.01, 0.0, 0.0, 0.0, 0.0, 0.0, 0.01, 0.01, 0.02, 0.09, 0.01, 0.08, 0.02, 0.01, 0.02, 0.0, 0.0, 0.0, 0.0, 0.0, 0.0, 0.0, 0.0, 0.0, 0.0, 0.01, 0.0, 0.0, 0.0, 0.0], "other_optical_frequencies_cm-1": [45, 81, 94, 129, 146, 162, 196, 218, 280, 319, 332, 381, 453, 705, 729, 743, 758, 840, 1095, 1271, 1468, 1526, 1639, 1671, 3370, 3442, 3491], "highest_polar_longitudinal_frequency_cm-1": 3499}, "structure": {"cell": {"a": 9.197, "b": 7.543, "c": 5.256}, "sites": [["Zn", "4a", 0.1425, 0.1826, 0], ["C", "4a", 0.122, 0.8617, 0.2579], ["O", "4a", -0.0148, 0.8935, 0.2242], ["O", "4a", 0.1606, 0.7189, 0.3733], ["O", "4a", 0.2181, 0.9688, 0.1746], ["N", "4a", 0.0606, 0.3456, 0.2606], ["H", "4a", 0.0447, 0.6303, 0.7114], ["H", "4a", 0.0611, 0.2818, 0.4321], ["H", "4a", 0.1099, 0.4656, 0.2863]], "relaxed_in": "r²SCAN+rVV10", "starting_structure": "a calculated one from the Materials Project"}, "ground_state": {"method": "r²SCAN+rVV10", "program": "dft", "energy_above_hull_meV_per_atom": 3, "magnetic_order": "none"}, "notes_on_the_results": {"notes": ["Of the 2.32 that the ions add to the mean permittivity, 0.24 comes from the vibration at 121 cm⁻¹ (kinetic energy 74% O), 0.22 from that at 187 cm⁻¹ (44% N, 30% O and 15% H) and 0.20 from that at 318 cm⁻¹ (56% O, 30% Zn and 11% C). The lowest vibration that adds 0.1 or more is at 77 cm⁻¹ (56% Zn and 30% O), and adds 0.11. The polar vibrations' mean frequency, weighted by what each adds and taken over inverse squares, is 172 cm⁻¹. That leaves out those under 77 cm⁻¹, which together add only 0.09.", "The lowest optical vibration's kinetic energy is 52% Zn, 28% O and 14% N, and the highest one's 92% H.", "The remaining notes are on the crystal's structure and ground state.", "The crystal's relaxation moved far from the starting structure."], "on_the_method": {"known_error": "In our tests against measurements, in r²SCAN, electronic permittivities of main-group and closed-shell compounds were typically 4% too high (65 crystals), and static ones under 20 were 4% off (85, mostly measured at room temperature), but no tested crystal was molecular or hydrogen-bonded."}}, "run_times": {"this_property": ["r²SCAN+rVV10 finite-difference Γ-point phonons with their ground state (36 atoms, 45 k-points): 9.4 min on 16 vCPUs (Intel Xeon).", "r²SCAN DFPT permittivity and Born charges with their ground state (36 atoms, 45 k-points, further k-points of its own for the field's response): 19 s on 16 vCPUs (Intel Xeon).", "Together these used 2.6 vCPU-hours."]}}